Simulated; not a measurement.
{"formula": "SrVN2", "space_group": "P2_1/c", "property": "band gap under pressure", "method": {"name": "r²SCAN, from cells of slightly less and more volume with the shape and atoms relaxed, at 0 K", "program": "dft", "known_error": "In our tests of r²SCAN on nine mostly stiff crystals without moments, the gap's dE/d ln V was on average 1.0 eV from the measured one and its dE/dP 7 meV per GPa, though a soft crystal's error per GPa can be many times that."}, "caution": "Some of these results are doubtful; see the notes after them.", "structure": {"cell": {"a": 6.267, "b": 7.343, "c": 5.673, "beta": 113.61}, "sites": [["Sr", "4e", 0.1549, 0.0741, 0.3164], ["V", "4e", 0.38, 0.6438, 0.4295], ["N", "4e", 0.239, 0.7305, 0.1027], ["N", "4e", 0.2898, 0.0972, 0.9217]], "relaxed_in": "r²SCAN", "starting_structure": "a calculated one from the Alexandria database"}, "values": {"gap_slope_with_pressure_meV_per_GPa": null, "gap_slope_with_log_volume_eV": null, "least_direct_gap_slope_with_log_volume_eV": 1.69, "hydrostatic_bulk_modulus_GPa": 92.2}, "ground_state": {"method": "r²SCAN", "program": "dft", "energy_above_hull_meV_per_atom": 77, "band_gap_eV": 0.46, "magnetic_order": "none"}, "notes_on_the_results": {"notes": ["With 2% less and more volume (steps of 0.02 in ln V), and the shape and atoms relaxed, the pressure changes by +1.91 and −1.78 GPa, which is a bulk modulus of 92.2 GPa. Each 1% of volume changes a by 0.08%, b by 0.21% and c by 0.50%, and the angles too.", "The r²SCAN gap changes by −47 meV when squeezed and by +36 meV when stretched. Those make no single slope, as the top of the valence bands moves to another k-point when squeezed. The squeezed side alone gives a dE/d ln V of 2.35 eV and the stretched side 1.80, and neither counts as a result.", "The least direct gap changes by −33 meV when squeezed and by +34 meV when stretched, so its dE/d ln V is 1.69 eV and its dE/dP is −18.3 meV per GPa.", "The remaining notes are on the crystal's structure and ground state.", "In r²SCAN, a gap as narrow as this crystal's is often half the real one, or less."]}, "run_times": {"this_property": ["r²SCAN relaxation in a fixed cell, 9 runs (16 atoms, 180 k-points): from 11 s (2 steps) to 24 s (5 steps) on 16 vCPUs (AMD EPYC), summing to 2.5 min.", "r²SCAN single point with band energies, 3 runs (16 atoms): from 8 s (90 k-points, bands at 68 k-points) to 10 s (120 k-points, bands at 69 k-points) on 16 vCPUs (AMD EPYC), summing to 27 s.", "Together these used 48 vCPU-minutes."]}}